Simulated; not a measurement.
{"formula": "YTiO3", "space_group": "Pnma", "property": "thermal expansion", "method": {"name": "the quasi-harmonic approximation to first order (Grüneisen's relation), by finite displacements in r²SCAN+U", "program": "The DFT code for the forces and stresses, with our own scripts for the phonons and their sums", "known_error": "In our test of r²SCAN on 31 insulators without moments, mostly simple and all bonded in three dimensions, the mean coefficient near 300 K was typically 9% from the measured one, and nine in ten were within 20%, while the seven whose axes were compared, all uniaxial, were typically 1 × 10⁻⁶/K off along an axis and 4 at worst, which a crystal that expands more may exceed."}, "notes": ["The phonons are frozen waves at 2 special wavevectors, in supercells of up to 80 atoms, with the crystal pulled and pushed by up to 0.8%.", "The modes and the stiffness are kept as at 0 K, so above 300 K a real crystal's coefficient usually rises further than these do.", "The full quasi-harmonic approximation, which lets the crystal soften as it swells, tends to overshoot in insulators. Here the full approximation takes each frequency as a straight line in the strain. In our test on seven cubic crystals, a fifth to a third of its rise over the first-order value came from that simplification.", "The listed modes are at the volume of 0 K, and their Grüneisen parameters are for pressure from all sides. A single mode's is less sure than a group's, above all at a low frequency.", "Left out are defects, melting and other changes of phase, and any anharmonicity beyond the modes' shift with strain.", "The spins are held in their order of 0 K at every temperature, so the change of volume as that order is lost, as in Invar, is left out too, as is their heat capacity.", "Heat's excitation of an ion's low-lying d or f levels isn't calculated, so where such levels are unequally filled the axes can be far off.", "A mean coefficient is over the directions, and at one temperature unless a range is named. The bulk moduli are Reuss's bound. Those at 0 and 300 K are the static lattice's at those temperatures' volumes, so they have only the softening that comes from swelling. The modes are grouped by frequency, and their Grüneisen parameters are weighted by heat capacity. Those, the thermal pressures and any compliances are at the volume of 0 K with zero-point motion, and the mean coefficient is the thermal pressure over three times the modulus there.", "Wavevectors q are in the reciprocal axes of the conventional cell.", "The remaining notes are on the crystal's structure and ground state.", "r²SCAN+U can choose the wrong magnetic order, or give one to a crystal that really has none.", "A U can give moments to a compound with one d electron that really has none, as it does the metal SrVO₃, and VO₂, whose ions really pair."], "caution": "Some of these results are doubtful; see the notes after them.", "values": {"mean_linear_expansion_at_300_K_1e-6_per_K": 9.6, "expansion_by_axis_at_300_K_1e-6_per_K": {"a": -0.1, "b": 15.7, "c": 13.1}, "thermal_pressure_by_axis_at_300_K_MPa_per_K": {"a": 4.4, "b": 5.2, "c": 5.4}, "compliances_at_0_K_per_TPa": {"S11": 5.73, "S22": 6.09, "S33": 4.87, "S12": -2.74, "S13": -2.06, "S23": -0.76}, "mean_linear_expansion_by_temperature_1e-6_per_K": {"100 K": 4.1, "200 K": 7.8, "300 K": 9.6, "400 K": 10.4, "500 K": 10.8, "700 K": 11.2, "1000 K": 11.4, "1300 K": null}, "mean_linear_expansion_from_300_to_1000_K_1e-6_per_K": 11.0, "fully_quasi_harmonic_expansion_at_300_K_1e-6_per_K": 10.1, "mean_gruneisen_parameter_at_300_K": 1.83, "mean_frequency_by_third_of_the_modes_cm-1": {"lowest": 164, "middle": 328, "highest": 512}, "gruneisen_parameter_by_third_of_the_modes": {"lowest": 2.1, "middle": 1.8, "highest": 1.5}, "part_of_mean_expansion_by_third_of_the_modes_1e-6_per_K": {"lowest": 4.4, "middle": 3.2, "highest": 2.0}, "thermal_pressure_at_300_K_MPa_per_K": 5.2, "zero_point_swelling_percent_of_volume": 0.77, "volume_at_300_K_Å3_per_atom": 11.77, "density_at_300_K_g_per_cm3": 5.22, "static_bulk_modulus_GPa": 186, "bulk_modulus_at_0_K_GPa": 180, "bulk_modulus_at_300_K_GPa": 175, "heat_capacity_at_constant_pressure_at_300_K_J_per_K_mol_atoms": 20.1, "specific_heat_at_300_K_J_per_g_K": 0.544, "calculated_wavevectors": [{"at": "q = (1/4, 1/4, 0)", "percent_of_zone": 50.0, "modes_as_cm-1_and_gruneisen_parameter": [[59, 3.2], [63, 2.6], [102, 5.3], [108, 2.9], [118, 2.7], [129, 1.7], [131, 2.3], [137, 2.6], [146, 3.3], [155, 1.7], [157, 2.1], [181, 2.31], [183, 3.16], [186, 1.47], [208, 2.18], [217, 1.33], [231, 1.59], [237, 1.4], [243, 1.94], [250, 2.76], [272, 1.4], [275, 2.14], [280, 1.28], [285, 1.71], [290, 3.1], [300, 1.72], [301, 1.58], [303, 4.26], [309, 0.9], [315, 1.48], [335, 1.3], [340, 1.18], [340, 1.13], [347, 1.07], [361, 0.94], [365, 1.36], [368, 2.06], [390, 1.58], [395, 1.42], [400, 1.76], [410, 1.72], [417, 1.7], [423, 1.55], [430, 1.51], [458, 1.29], [460, 1.81], [473, 2.09], [488, 1.54], [498, 1.73], [501, 1.59], [504, 1.73], [513, 1.7], [519, 1.41], [520, 0.97], [538, 0.84], [541, 1.0], [624, 1.08], [638, 1.31], [640, 1.6], [649, 1.32]]}, {"at": "q = (1/4, 1/4, 1/2)", "percent_of_zone": 50.0, "modes_as_cm-1_and_gruneisen_parameter": [[103, 1.7], [103, 1.7], [108, 1.7], [108, 1.7], [119, 2.6], [119, 2.6], [130, 2.0], [130, 2.0], [142, 1.3], [142, 1.3], [166, 1.4], [166, 1.4], [197, 2.49], [197, 2.49], [219, 1.52], [219, 1.52], [231, 1.93], [231, 1.93], [239, 1.53], [239, 1.53], [260, 1.62], [260, 1.62], [272, 1.34], [272, 1.34], [292, 1.66], [292, 1.66], [299, 2.01], [299, 2.01], [321, 2.08], [321, 2.08], [330, 2.69], [330, 2.69], [352, 1.51], [352, 1.51], [368, 1.52], [368, 1.52], [389, 2.36], [389, 2.36], [393, 1.8], [393, 1.8], [415, 1.5], [415, 1.5], [425, 1.41], [425, 1.41], [443, 1.59], [443, 1.59], [476, 1.78], [476, 1.78], [498, 1.68], [498, 1.68], [507, 1.87], [507, 1.87], [530, 0.96], [530, 0.96], [548, 0.89], [548, 0.89], [630, 1.02], [630, 1.02], [639, 1.35], [639, 1.35]]}]}, "measured": ["The measured bulk modulus is 163 GPa, fitted with a pressure derivative of 8.5, at 295 K, by x-ray diffraction under pressure, on a powder (Loa et al., arXiv:cond-mat/0504383, 2005).", "Measured: bulk modulus 163 GPa (orthorhombic perovskite (GdFeO3 type), 295 K, synchrotron powder XRD in diamond-anvil cell).", "Measured: volume 11.55 Å³/atom (293 K, diffraction)."], "structure": {"cell": {"a": 5.725, "b": 7.613, "c": 5.332}, "sites": [["Y", "4c", 0.0749, 0.25, 0.4769], ["Ti", "4a", 0, 0, 0], ["O", "4c", 0.4553, 0.25, 0.625], ["O", "8d", 0.1894, 0.5585, 0.6903]], "relaxed_in": "r²SCAN+U (U = 1.4 eV on Ti)", "starting_structure": "a measured one from the Crystallography Open Database"}, "ground_state": {"method": "r²SCAN+U", "program": "dft", "energy_above_hull_meV_per_atom": 0, "magnetic_order": "ferromagnetic"}, "notes_on_the_results": {"notes": ["As a check, a set that samples the zone more coarsely (4 special wavevectors, in supercells of up to 40 atoms) gives a mean coefficient of 9.3 × 10⁻⁶/K and a mean Grüneisen parameter of 1.79, both at 300 K. Along an axis the two sets' coefficients differ by up to 1.2 × 10⁻⁶/K. Both sets were chosen by the learned potential PET-OMat, which gives 3.5 × 10⁻⁶/K for the mean coefficient at 300 K, on a structure that the potential relaxed and DFT didn't.", "By 1300 K its length along an axis has changed by over 1.7%, beyond which this first-order theory isn't trusted. At face value, and if the crystal stays solid, its mean coefficient is 11.5 × 10⁻⁶/K at 1300 K, which isn't counted as a result.", "In the coarser set of wavevectors, the Grüneisen parameters of the groups of modes differ by up to 0.10, and their mean frequencies by up to 1%.", "No mode at these wavevectors has a negative Grüneisen parameter.", "In DFT the crystal has no imaginary mode at the wavevectors that were calculated for these numbers, near the volume that zero-point motion gives it. It is stable throughout the zone in the learned potential PET-OMat, on a structure that the potential relaxed and DFT didn't.", "A separate calculation of its harmonic spectrum, by frozen waves, found no imaginary mode at its own wavevectors.", "The remaining notes are on the crystal's structure and ground state.", "Only estimates put some other structures of this formula higher, so one may still be lower. They rest partly on a stored DFT result in the DFT code's r²SCAN+U+rVV10, shifted by a fit to the scale of the DFT code's r²SCAN+U, and partly on a structure that a learned potential relaxed, and DFT didn't."]}, "run_times": {"this_property": ["The learned potential PET-OMat, relaxation, and quasi-harmonic phonons in supercells (20-atom unit cell): 8.5 min on 4 vCPUs (AMD EPYC).", "r²SCAN+U single point, 30 runs (20 atoms, 96 k-points, spin-polarised): 32 to 41 s each on 4 vCPUs (AMD EPYC), summing to 18 min.", "r²SCAN+U single point, 372 runs (spin-polarised): from 62 s (40 atoms, 4×4×4 k-mesh) to 7.0 min (80 atoms, 36 k-points) on 16 vCPUs, summing to 17 h.", "Together these used 274 vCPU-hours."]}}